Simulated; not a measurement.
{"formula": "NbVWMo", "space_group": "F-43m", "property": "relaxed structure and formation energy", "method": {"name": "r²SCAN", "program": "dft", "known_error": "On alloys and other crystals with few anions or none in our tests, it missed measured formation enthalpies by 0.05 eV per atom and volumes by 1.5% on average. Its competing phases and elements may have used any of our builds. Put on one zero, their energies agreed within 0.13 meV per atom in nine of ten, but about one magnetic run in fifty ended in another state."}, "notes": ["A learned potential took the relaxation's first steps, and DFT finished it. No distortion of lower symmetry was looked for, except any that an order of spins or orbitals brings, so the crystal may be unstable against one.", "The values with spin–orbit coupling rest on a further run, with no atom moved. All the others leave it out.", "The hull is built from a list of measured and predicted phases of these elements, in the same method. Most of those were relaxed by a learned potential and then loosely by DFT, which in a few left the potential's cell as it was.", "In our tests the cohesive energies of 22 transition metals missed by 0.4 eV per atom on average, and a compound carries its elements' errors in proportion.", "The states at the Fermi level are averaged over about 0.1 eV.", "The formation energy is relative to bcc Nb, bcc V, bcc W and bcc Mo.", "Our list of phases has no other structure of this formula, so none was compared."], "values": {"formation_energy_eV_per_atom": -0.073, "energy_above_hull_meV_per_atom": 39, "cohesive_energy_eV_per_atom": 6.25, "band_gap_eV": 0.0, "states_at_fermi_level_per_eV_per_atom": 0.76, "unenhanced_sommerfeld_coefficient_mJ_per_K2_per_mol_of_atoms": 1.79, "density_g_per_cm3": 11.29, "volume_Å3_per_atom": 15.58, "magnetic_order": "none", "formation_energy_with_spin_orbit_eV_per_atom": -0.067, "band_gap_with_spin_orbit_eV": 0.0, "states_at_fermi_level_with_spin_orbit_per_eV_per_atom": 0.76, "dimensions_of_bonding": 3, "is_polar": false, "nearest_neighbours_Å": {"Nb–Mo": 2.73, "Nb–V": 2.73, "V–W": 2.73}, "neighbours": {"Nb": "4 V at 2.73 Å, 4 Mo at 2.73 Å and 6 W at 3.15 Å", "V": "4 W at 2.73 Å, 4 Nb at 2.73 Å and 6 Mo at 3.15 Å", "W": "4 V at 2.73 Å, 4 Mo at 2.73 Å and 6 Nb at 3.15 Å", "Mo": "4 Nb at 2.73 Å, 4 W at 2.73 Å and 6 V at 3.15 Å"}, "lowest_mixture_of_other_formulas": [{"formula": "NbMo", "space_group": "Pm-3m", "share_of_atoms": 0.389, "formation_energy_eV_per_atom": -0.13, "structure_is_from": "OQMD"}, {"formula": "VW2", "space_group": "I4/mmm", "share_of_atoms": 0.333, "formation_energy_eV_per_atom": -0.096, "structure_is_from": "OQMD"}, {"formula": "Nb2V3W", "space_group": "R-3m", "share_of_atoms": 0.167, "formation_energy_eV_per_atom": -0.089, "structure_is_from": "Alexandria"}, {"formula": "VMo", "space_group": "Pm-3m", "share_of_atoms": 0.111, "formation_energy_eV_per_atom": -0.13, "structure_is_from": "OQMD"}], "energy_above_that_mixture_meV_per_atom": 39}, "structure": {"cell": {"a": 6.294}, "sites": [["Nb", "4a", 0, 0, 0], ["V", "4c", 0.25, 0.25, 0.25], ["W", "4b", 0.5, 0.5, 0.5], ["Mo", "4d", 0.75, 0.75, 0.75]], "relaxed_in": "r²SCAN", "before_relaxation": {"source": "a calculated one from the Alexandria database", "space_group": "F-43m", "cell": {"a": 6.333}, "sites": [["Nb", "4a", 0, 0, 0], ["V", "4c", 0.25, 0.25, 0.25], ["W", "4b", 0.5, 0.5, 0.5], ["Mo", "4d", 0.75, 0.75, 0.75]]}}, "notes_on_the_results": {"notes": ["No lower state came from starting with parallel or opposed spins."]}, "run_times": {"relaxation_and_ground_state": ["The learned potential PET-OMat, first guess at the structure, which DFT may not use (4 atoms): 10 s on 4 vCPUs (AMD EPYC).", "r²SCAN single point, 14 runs: from 5 s (4 atoms, 8×8×8 k-mesh, light settings) to 19 s (8 atoms, 256 k-points, spin-polarised, light settings) on 4 vCPUs (AMD EPYC), summing to 2.0 min.", "r²SCAN relaxation, 2 runs (4 atoms, 4 steps): 9 s (9×9×9 k-mesh) and 14 s (15×15×15 k-mesh) on 4 vCPUs (AMD EPYC).", "r²SCAN single point with band energies (4 atoms, 9×9×9 k-mesh, bands at 132 k-points): 9 s on 4 vCPUs (AMD EPYC).", "r²SCAN single point with density of states (4 atoms, 13×13×13 k-mesh): 10 s on 4 vCPUs (AMD EPYC).", "r²SCAN+SOC single point with density of states (4 atoms, 13×13×13 k-mesh): 11 s on 16 vCPUs (AMD EPYC).", "Together these used 14 vCPU-minutes."]}}